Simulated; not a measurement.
{"formula": "FeGaSbO6", "space_group": "C2/c", "property": "phonon spectrum", "method": {"name": "harmonic phonons by finite displacements in r²SCAN+U", "program": "The DFT code for the forces and phonopy 4.13 for the interpolation, with our own scripts for the force constants and sums", "known_error": "In our tests of r²SCAN on magnetic insulators, mostly with a U, the highest optical frequency at Γ, without any longitudinal shift, was typically 1% from the measured one and at worst 35% (17 crystals), and the entropy, which lacks the spins' part, up to 22% too low (4)."}, "notes": ["The force constants are from frozen waves at 8 distinct wavevectors, on a superlattice that is at least 10 Å across.", "Its magnetic state has less symmetry than its space group, as has any distortion that comes with it, which can split modes, and where it makes two kinds of one named point, the softer is listed.", "The sums over the modes are given whether or not the crystal survives to each temperature, and leave out anharmonicity, thermal expansion and the spins' part.", "The forces are those of its calculated ferrimagnetic order at 0 K.", "An instability between the calculated wavevectors could be missed, as could a weak one to a uniform strain.", "The Debye temperature is that of a Debye spectrum with the same mean frequency, and can lie far from the usual one, which rests on the sound waves.", "Wavevectors q are in the reciprocal axes of the conventional cell. After ≡ comes the shortest equivalent one.", "The values leave out spin–orbit coupling.", "The remaining notes are on the crystal's structure and ground state.", "In our tests on oxides, the gap in r²SCAN with a U missed measured ones by 0.5 eV on average, and was about as often too wide as too narrow.", "r²SCAN+U can choose the wrong magnetic order, or give one to a crystal that really has none."], "caution": "Some of these results are doubtful; see the notes after them.", "structure": {"cell": {"a": 5.164, "b": 8.762, "c": 8.552, "beta": 94.08}, "sites": [["Fe", "4a", 0, 0, 0], ["Ga", "4e", 0, 0.3281, 0.25], ["Sb", "4e", 0, 0.672, 0.25], ["O", "8f", 0.1356, 0.4998, 0.1171], ["O", "8f", 0.1625, 0.1663, 0.1312], ["O", "8f", 0.1655, 0.1657, 0.6324]], "relaxed_in": "r²SCAN+U (U = 2.5 eV on Fe)", "starting_structure": "a calculated one from the Alexandria database"}, "values": {"has_imaginary_modes": false, "highest_frequency_cm-1": 748, "optical_frequencies_at_gamma_cm-1": [75, 85, 118, 121, 129, 141, 168, 177, 209, 224, 233, 240, 253, 269, 272, 280, 287, 298, 305, 321, 328, 328, 329, 336, 348, 357, 360, 384, 409, 412, 426, 428, 449, 481, 484, 503, 508, 522, 533, 546, 552, 582, 586, 593, 599, 624, 657, 696, 701, 703, 732], "frequencies_at_zone_boundary_cm-1": {"q = (1, 0, 0) ≡ (0, 1, 0)": [36, 88, 96, 114, 117, 126, 130, 149, 158, 176, 190, 199, 228, 243, 247, 250, 252, 253, 274, 280, 281, 286, 302, 308, 318, 340, 346, 354, 362, 396, 403, 406, 434, 443, 451, 461, 463, 487, 496, 498, 525, 527, 536, 544, 581, 605, 609, 611, 619, 678, 694, 712, 716, 748], "q = (1, 0, 1/2) ≡ (0, 1, 1/2)": [66, 66, 104, 105, 123, 123, 132, 132, 174, 174, 199, 202, 228, 230, 235, 237, 254, 255, 273, 277, 280, 286, 310, 311, 329, 331, 349, 350, 384, 386, 404, 407, 430, 432, 459, 461, 471, 472, 505, 505, 525, 529, 542, 545, 598, 600, 610, 610, 624, 626, 705, 706, 736, 738], "q = (0, 0, 1/2)": [71, 72, 78, 80, 94, 96, 117, 117, 132, 132, 209, 210, 233, 237, 248, 251, 271, 274, 288, 292, 311, 312, 323, 325, 330, 332, 345, 346, 371, 371, 388, 389, 424, 426, 451, 453, 489, 491, 503, 510, 523, 523, 558, 558, 583, 584, 609, 609, 647, 647, 692, 692, 724, 725], "q = (1/2, 1/2, 0)": [83, 110, 111, 122, 130, 132, 144, 157, 160, 184, 198, 200, 204, 238, 246, 250, 262, 264, 275, 282, 297, 308, 312, 320, 321, 330, 343, 350, 360, 374, 381, 407, 418, 432, 435, 464, 467, 484, 495, 518, 518, 535, 549, 559, 596, 598, 606, 616, 634, 648, 681, 719, 724, 727], "q = (1/2, 1/2, 1/2)": [95, 96, 114, 122, 127, 128, 142, 150, 170, 190, 193, 193, 209, 228, 243, 246, 264, 269, 281, 285, 301, 304, 309, 311, 320, 327, 348, 356, 366, 377, 389, 395, 415, 426, 430, 463, 479, 480, 499, 507, 509, 541, 548, 556, 602, 606, 616, 617, 638, 662, 668, 703, 724, 732]}, "dispersion_cm-1": {"(ζ, 0, 0)": {"ζ = 0": [0, 0, 0, 75, 85, 118, 121, 129, 141, 168, 177, 209, 224, 233, 240, 253, 269, 272, 280, 287, 298, 305, 321, 328, 328, 329, 336, 348, 357, 360, 384, 409, 412, 426, 428, 449, 481, 484, 503, 508, 522, 533, 546, 552, 582, 586, 593, 599, 624, 657, 696, 701, 703, 732], "ζ = 1/2*": [97, 104, 108, 111, 126, 131, 134, 160, 170, 183, 194, 195, 213, 242, 247, 251, 255, 265, 283, 284, 298, 298, 300, 314, 326, 347, 349, 353, 356, 370, 385, 402, 420, 427, 440, 450, 468, 481, 492, 518, 525, 526, 558, 559, 595, 600, 617, 618, 632, 642, 687, 698, 733, 735], "ζ = 1": [36, 88, 96, 114, 117, 126, 130, 149, 158, 176, 190, 199, 228, 243, 247, 250, 252, 253, 274, 280, 281, 286, 302, 308, 318, 340, 346, 354, 362, 396, 403, 406, 434, 443, 451, 461, 463, 487, 496, 498, 525, 527, 536, 544, 581, 605, 609, 611, 619, 678, 694, 712, 716, 748]}, "(0, ζ, 0)": {"ζ = 0": [0, 0, 0, 75, 85, 118, 121, 129, 141, 168, 177, 209, 224, 233, 240, 253, 269, 272, 280, 287, 298, 305, 321, 328, 328, 329, 336, 348, 357, 360, 384, 409, 412, 426, 428, 449, 481, 484, 503, 508, 522, 533, 546, 552, 582, 586, 593, 599, 624, 657, 696, 701, 703, 732], "ζ = 1/2*": [49, 67, 81, 84, 114, 129, 133, 140, 145, 150, 198, 203, 219, 221, 243, 249, 260, 273, 276, 284, 291, 303, 317, 320, 322, 337, 346, 347, 350, 378, 387, 406, 431, 436, 444, 467, 478, 479, 494, 498, 524, 529, 541, 551, 587, 595, 601, 611, 631, 644, 676, 701, 733, 736], "ζ = 1": [36, 88, 96, 114, 117, 126, 130, 149, 158, 176, 190, 199, 228, 243, 247, 250, 252, 253, 274, 280, 281, 286, 302, 308, 318, 340, 346, 354, 362, 396, 403, 406, 434, 443, 451, 461, 463, 487, 496, 498, 525, 527, 536, 544, 581, 605, 609, 611, 619, 678, 694, 712, 716, 748]}, "(0, 0, ζ)": {"ζ = 0": [0, 0, 0, 75, 85, 118, 121, 129, 141, 168, 177, 209, 224, 233, 240, 253, 269, 272, 280, 287, 298, 305, 321, 328, 328, 329, 336, 348, 357, 360, 384, 409, 412, 426, 428, 449, 481, 484, 503, 508, 522, 533, 546, 552, 582, 586, 593, 599, 624, 657, 696, 701, 703, 732], "ζ = 1/4*": [40, 41, 63, 79, 90, 109, 112, 122, 138, 157, 184, 219, 230, 235, 248, 261, 263, 265, 285, 290, 308, 312, 318, 327, 328, 335, 337, 345, 364, 367, 381, 404, 417, 428, 445, 449, 477, 489, 506, 509, 519, 534, 543, 558, 582, 584, 598, 614, 619, 662, 693, 700, 710, 732], "ζ = 1/2": [71, 72, 78, 80, 94, 96, 117, 117, 132, 132, 209, 210, 233, 237, 248, 251, 271, 274, 288, 292, 311, 312, 323, 325, 330, 332, 345, 346, 371, 371, 388, 389, 424, 426, 451, 453, 489, 491, 503, 510, 523, 523, 558, 558, 583, 584, 609, 609, 647, 647, 692, 692, 724, 725]}}, "density_of_states": {"bin_width_cm-1": 40, "percent_of_modes": [0, 2, 7, 7, 5, 5, 9, 9, 8, 5, 6, 5, 6, 6, 3, 6, 2, 4, 3]}, "mean_frequency_cm-1": 373, "mean_frequency_by_element_cm-1": {"Fe": 211, "Ga": 224, "Sb": 224, "O": 450}, "debye_temperature_of_the_mean_frequency_K": 716, "widest_gap_cm-1": 13, "branch_groups": [{"branches": 44, "range_cm-1": [0, 566], "kinetic_energy_percent": {"O": 60, "Fe": 13, "Ga": 14, "Sb": 13}}, {"branches": 10, "range_cm-1": [579, 748], "kinetic_energy_percent": {"O": 95}}], "zero_point_energy_meV_per_atom": 69.4, "vibrational_free_energy_meV_per_atom": {"50 K": 69, "100 K": 68, "200 K": 60, "298 K": 46, "600 K": -35, "1000 K": -198}, "vibrational_entropy_J_per_K_mol_atoms": {"50 K": 1.0, "100 K": 3.9, "200 K": 11.1, "298 K": 17.8, "600 K": 32.6, "1000 K": 44.8}, "isochoric_heat_capacity_J_per_K_mol_atoms": {"50 K": 2.2, "100 K": 6.8, "200 K": 14.5, "298 K": 18.7, "600 K": 23.0, "1000 K": 24.2}, "isochoric_specific_heat_at_298_K_J_per_g_K": 0.491, "mean_on_site_force_constant_N_per_m": {"Fe": 184, "Ga": 261, "Sb": 525, "O": 215}, "rms_displacement_along_one_axis_at_298_K_Å": null, "rms_displacement_along_one_axis_at_0_K_Å": null, "rms_displacement_by_axis_at_298_K_Å": null}, "ground_state": {"method": "r²SCAN+U", "program": "dft", "energy_above_hull_meV_per_atom": 178, "magnetic_order": "ferrimagnetic"}, "notes_on_the_results": {"notes": ["No Born charges could be had, so the LO–TO splitting is left out near Γ, and the top of each band of modes may be too low. So may the highest frequency, and any gap between the bands may be too wide or not be real.", "No mode is imaginary at the wavevectors that were calculated. Between them the interpolation dips to 26i cm⁻¹ in a few modes, which is probably its own error. Calculated directly at q = (1/8, 1/8, −1/4), where it gave 26i, the lowest mode is 45 cm⁻¹.", "The zone's boundary is listed only where a wave doubles the cell. The softest mode there has 62% of its kinetic energy on Fe, 17% on Sb and 14% on Ga. Fe moves furthest.", "The displacements are unsettled and may be far off, and the sums at 50 to 200 K are less sure than the rest, since they rest on the longest waves, which the interpolation makes too soft.", "The dispersion's lines are in the reciprocal axes of the conventional cell, and run from Γ up to the wave that doubles the primitive cell. A point with * is interpolated, which is least sure for the lowest branches, and can make a real mode imaginary. The moments make some equivalent directions unlike. Each line is only one of those, and its indices don't say which. Here the interpolation may well make the lowest modes too soft. Without the LO–TO splitting, its longitudinal modes may be too low at ζ = 0, and any interpolated point is less sure.", "The remaining notes are on the crystal's structure and ground state.", "The crystal's relaxation began in space group P-31c with 18 atoms in the primitive cell, and didn't keep that symmetry."]}, "run_times": {"this_property": ["r²SCAN+U single point, 287 runs (spin-polarised): from 38 s (18 atoms, 384 k-points) to 13 min (144 atoms, 40 k-points) on 16 vCPUs, summing to 13 h.", "PBEsol+U single point, 4 runs (spin-polarised): from 11 s (36 atoms, 24 k-points) to 78 s (36 atoms, 224 k-points) on 16 vCPUs, summing to 2.6 min.", "PBEsol+U search for the lowest filling of the orbitals (36 atoms, 8 k-points, spin-polarised, light settings): 26 s on 4 vCPUs (Intel Xeon).", "PBEsol+U relaxation (36 atoms, 108 k-points, spin-polarised, 8 steps): 94 s on 16 vCPUs (AMD EPYC).", "PBEsol+U single point with band energies, 4 runs (18 atoms, 500 k-points, spin-polarised): from 32 s (bands at 29 k-points) to 58 s (bands at 621 k-points) on 16 vCPUs (AMD EPYC), summing to 2.9 min.", "phonopy, phonon spectrum and thermal properties from given force constants (18 atoms): 4 s on 4 vCPUs (AMD EPYC).", "phonopy, phonon density of states from given force constants (18 atoms): 2 s on 4 vCPUs (AMD EPYC).", "phonopy, phonon dispersion from given force constants (18 atoms): 2 s on 4 vCPUs (AMD EPYC).", "Together these used 216 vCPU-hours."]}}